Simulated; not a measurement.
{"formula": "LiTlAg2Br6", "space_group": "R3", "property": "band gap", "method": {"name": "HSE06, without phonons or spin–orbit coupling, but for the values that name the coupling", "program": "dft", "known_error": "In our tests on 80 compounds of Cu or Ag, HSE06 missed the measured gap by 0.35 eV on average, and was usually too narrow."}, "notes": ["The change that spin–orbit coupling makes to the gap is from HSE06 made self-consistent with it.", "In our tests on five halides of Tl or Pb, HSE06's gap with the coupling was 0.4 to 1.0 eV narrower than the measured one."], "values": {"band_gap_eV": 1.39, "gap_type": "direct", "valence_top_at": "Γ", "conduction_bottom_at": "Γ", "least_direct_gap_eV": 1.39, "band_gap_with_spin_orbit_eV": 1.38, "least_direct_gap_with_spin_orbit_eV": 1.38}, "structure": {"cell": {"a": 7.029, "c": 18.792}, "sites": [["Li", "3a", 0, 0, 0], ["Tl", "3a", 0, 0, 0.4898], ["Ag", "3a", 0, 0, 0.2893], ["Ag", "3a", 0, 0, 0.7947], ["Br", "9b", 0.0259, 0.6803, 0.0644], ["Br", "9b", 0.0327, 0.3464, 0.5678]], "relaxed_in": "r²SCAN+rVV10", "starting_structure": "a calculated one from the Alexandria database"}, "ground_state": {"method": "r²SCAN+rVV10", "program": "dft", "energy_above_hull_meV_per_atom": 24, "band_gap_eV": 0.65, "band_gap_with_spin_orbit_eV": 0.65, "magnetic_order": "none"}, "run_times": {"this_property": ["HSE06 single point, 2 runs (10 atoms): 5 s (16 k-points) and 10 s (4×4×4 k-mesh) on 16 vCPUs (AMD EPYC).", "HSE06+SOC single point (10 atoms, 16 k-points): 56 s on 16 vCPUs (Intel Xeon).", "Together these used 19 vCPU-minutes."]}}